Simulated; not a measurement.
{"material": "Fd-3m Bi₂Ru₂O₇(100) on I4₁md TaP(001)", "family": "joints between two conductors", "design": {"substrate": "TaP", "film": "Bi2Ru2O7", "fit": 1}, "method": "One abrupt interface between two stoichiometric slabs in vacuum, at 0 K, with the film strained to the substrate. Indices are on the axes of each space group's standard setting. Each crystal was relaxed beforehand in r²SCAN+rVV10 in VASP. The learned potential PET-MAD ranked its faces and endings, and with D3 chose the arrangement, and but for magnetic metals and some other magnets set the film's thinning and inner displacements and each slab's far face, which DFT holds as they are. On earlier builds of our DFT code (PAW, 480 eV, dipole correction), r²SCAN+rVV10 first relaxed up to 6 Å on each side of the interface, and the same atoms of each slab alone, for up to three pairs of endings. The reported pair is the one that then had the highest work of separation less the cost of its two cuts, which is the potential's less what the bare slabs gain in DFT. The (001) of TaP is cut with its metal outermost. Wherever its bare slab's outer plane isn't yet wholly of P, the method starts that slab again with its outer bilayer slid and turned over, so that each Ta lies over an atom of P in the next bilayer, and each P over one of Ta. The film is then joined to the substrate again. PET-MAD, with D3, tries 48 placings of the two relaxed slabs as rigid bodies, though not with the film mirrored, which would differ here, and r²SCAN+rVV10 relaxes the best. That cell ends 1.94 J/m² above the first, so the first is reported. In the reported joined cell, TaP's outer plane is still wholly of Ta. The other bare slab is the search's own, and may not be its lowest.", "check_against_measurements": {"summary": "The works were compared with published values for 30 pairs. The 6 pairs of solid elements, whose values rest on estimated surface energies, were 0.27 J/m² off (root mean square), but the 24 of a metal on a carbide, nitride or boride, mostly measured as liquid drops and then raised by 28% (the median by which the solid metals' calculated surface energies exceed their liquids' measured surface tensions), were 1.3 J/m² too high on average, and their differences hardly beat predicting none (1.15 against 1.26 J/m²). The work functions of 41 faces, nearly all of elements, were 0.31 eV off, and 0.11 eV too low on average. Works between other compounds, and the distance, are unchecked. About a fifth of the library was added after this comparison: most of its magnets, ordered alloys and semimetals, every crystal of over 24 atoms, and those with Pr, Nd or a noble gas.", "properties": {"work of separation": {"bar": "missed, with an error in a change of 1.18 J/m², against a bar of 0.45 and 1.44 for predicting no change", "least_change_taken_as_resolved": "1.45 J/m²"}, "contact potential": {"bar": "missed, with an error in a change of 0.41 eV, against a bar of 0.30 and 0.82 for predicting no change", "least_change_taken_as_resolved": "0.45 eV"}}}, "warnings": ["Nothing tests how far the two crystals would react in time, or whether this interface could be grown. Other faces, endings or oxygen contents can give very different values."], "caution": "Some of these results are doubtful; see the notes after them.", "substrate": {"formula": "TaP", "space_group": "I4_1md", "lattice_lengths_A": [3.318, 3.318, 11.35], "face": "(001)", "cells_in_the_ending": 1, "outer_planes_before_relaxing": "Ta, P at 0.9 Å, Ta at 2.8 Å", "on_the_relaxed_bare_face": "each element's outermost atom lies at a depth of 0.0 Å for P and 0.9 Å for Ta", "bare_work_function_eV": 4.43}, "film": {"formula": "Bi2Ru2O7", "space_group": "Fd-3m", "lattice_lengths_A": [10.266, 10.266, 10.266], "face": "(100)", "cells_in_the_ending": 1, "outer_planes_before_relaxing": "BiRu, O at 0.8 Å, O₅ at 1.3 Å, O at 1.8 Å (the cut goes through a plane of Bi₂Ru₂, and leaves it partly filled, with BiRu)", "on_the_relaxed_bare_face": "each element's outermost atom lies at a depth of 0.0 Å for O, 0.8 Å for Bi and 1.4 Å for Ru", "note": "The lattice lengths are the unstrained crystal's, and the bare levels the strained film's.", "bare_work_function_eV": 4.96}, "fit": "1 cell of Bi₂Ru₂O₇(100) on 5 of TaP(001), with [01-1] along [2-10], in 55.0 Å² and 105 atoms; the film is strained by +2.2% and +2.2% in the plane and −1.2% along its normal", "values": {"work_of_separation_J_per_m2": 2.59, "shortest_distance_across_A": 1.87, "contact_potential_eV": 0.53}, "standard_errors": {}, "definitions": {"work_of_separation_J_per_m2": "The energy to part the interface into two relaxed slabs, with the film still strained.", "shortest_distance_across_A": "The shortest distance between an atom of the substrate and one of the film.", "contact_potential_eV": "The film's work function less the substrate's, on the bare faces that join."}, "search": ["the learned potential PET-MAD, with D3's dispersion, relaxed 32 placings, and has a work of separation of 4.13 J/m² for this one, against its own bare slabs", "TaP ends, before relaxing and in one cell of its face, in Ta, P at 0.9 Å, Ta at 2.8 Å", "Bi₂Ru₂O₇ ends, before relaxing and in one cell of its face, in BiRu, O at 0.8 Å, O₅ at 1.3 Å, O at 1.8 Å (the cut goes through a plane of Bi₂Ru₂, and leaves it partly filled, with BiRu)"], "other_endings": [], "bonding": "shortest distance across 1.87 Å (O–Ta, the film's atom first); contacts within 1.17 times their covalent radii and 0.7 Å of both atoms' shortest: O–Ta 14.5 per nm² at 1.87–2.17 Å, Ru–Ta 3.6 per nm² at 2.60–2.72 Å, Ru–P 1.8 per nm² at 2.72 Å", "structure": {"cell_A": [[3.318, 6.635, 0.0], [-6.635, 3.318, 0.0], [0.0, 0.0, 40.32]], "symbols": "P Ta P Ta P Ta P Ta P Ta P Ta P Ta P Ta P Ta P Ta P Ta P Ta P Ta P Ta P Ta P Ta P Ta P Ta P Ta P Ta P Ta P Ta P Ta P Ta P Ta Bi Ru O O O O O O O Bi Bi Ru Ru O O O O O O O Bi Bi Ru Ru O O O O O O O Bi Bi Ru Ru O O O O O O O Bi Bi Ru Ru O O O O O O O Bi Ru", "substrate_atoms": 50, "positions_from_the_learned_potential_A": [[-1.66, 4.96, 7.19], [-3.31, 3.3, 8.1], [-3.32, 4.97, 10.04], [-1.66, 3.31, 11.01], [-3.32, 3.32, 12.89], [-1.66, 4.98, 13.83], [-1.67, 3.31, 15.71], [-3.32, 4.98, 16.63], [-1.68, 5.03, 18.52], [0.01, 6.62, 19.45], [-1.66, 8.28, 7.19], [-3.31, 6.62, 8.1], [-3.32, 8.28, 10.04], [-1.66, 6.63, 11.01], [-3.32, 6.64, 12.89], [-1.66, 8.29, 13.83], [-1.66, 6.64, 15.72], [-3.3, 8.3, 16.66], [-1.67, 8.33, 18.64], [-3.26, 3.28, 19.64], [-4.97, 4.96, 7.19], [-3.31, 9.94, 8.1], [0.0, 1.65, 10.04], [-4.98, 3.31, 11.01], [-6.64, 3.32, 12.89], [-4.98, 4.98, 13.83], [-4.98, 3.32, 15.71], [0.0, 1.67, 16.64], [-4.91, 4.94, 18.53], [-3.44, 6.67, 19.56], [1.66, 4.96, 7.19], [0.01, 3.3, 8.1], [0.0, 4.97, 10.04], [-4.98, 6.63, 11.01], [0.0, 3.32, 12.89], [1.66, 4.98, 13.83], [-4.97, 6.64, 15.72], [-0.02, 4.97, 16.63], [1.67, 5.06, 18.48], [-0.0, 0.12, 19.49], [-1.66, 1.65, 7.19], [0.01, 6.62, 8.1], [0.0, 8.28, 10.04], [1.66, 6.63, 11.01], [0.0, 6.64, 12.89], [-1.66, 1.66, 13.83], [1.65, 6.64, 15.72], [-0.03, 8.3, 16.64], [-1.7, 1.63, 18.5], [-0.03, 3.31, 19.39], [-2.18, 1.43, 33.13], [-3.5, 7.04, 32.89], [-4.34, 5.42, 32.53], [-1.33, 3.25, 32.53], [1.96, 4.86, 32.17], [-3.9, 2.49, 32.1], [-0.28, 0.75, 32.13], [-1.9, 6.69, 32.16], [0.62, 6.99, 31.38], [0.41, 2.56, 31.11], [-2.88, 4.17, 31.15], [-1.08, 7.72, 30.72], [2.25, 6.1, 30.75], [-2.7, 8.65, 30.05], [-4.49, 5.24, 29.74], [-0.66, 1.01, 29.56], [-1.28, 6.31, 29.51], [1.34, 4.96, 29.44], [-3.44, 2.39, 29.55], [-1.09, 3.57, 28.98], [-3.82, 6.91, 28.26], [-5.21, 3.57, 28.42], [-1.9, 1.97, 28.29], [-0.31, 5.22, 28.32], [0.52, 6.91, 27.51], [-2.74, 8.57, 27.07], [-3.14, 2.87, 27.03], [0.9, 4.17, 27.09], [-1.75, 5.55, 27.02], [-0.48, 1.55, 27.0], [-4.4, 5.28, 26.54], [-1.21, 7.54, 25.78], [2.2, 6.27, 25.97], [0.58, 2.69, 25.79], [-2.8, 4.41, 25.78], [-1.15, 3.44, 24.98], [0.59, 6.91, 24.28], [-2.44, 6.02, 24.61], [0.1, 1.2, 24.41], [-3.65, 3.27, 24.3], [1.61, 4.04, 24.76], [-2.59, 8.63, 23.87], [-1.84, 2.09, 23.37], [0.26, 5.0, 23.3], [-3.68, 7.17, 23.31], [-5.24, 3.62, 23.08], [-4.56, 5.4, 22.77], [-1.42, 3.24, 20.8], [1.39, 3.34, 20.74], [-3.94, 3.11, 21.5], [-0.06, 0.29, 21.43], [-2.96, 7.49, 21.39], [0.2, 6.52, 21.31], [-2.6, 5.04, 21.9], [2.01, 5.23, 21.17]], "relaxed_positions_A": [[-1.66, 4.96, 7.19], [-3.31, 3.3, 8.1], [-3.32, 4.97, 10.04], [-1.66, 3.31, 11.01], [-3.32, 3.32, 12.89], [-1.66, 4.98, 13.83], [-1.67, 3.31, 15.72], [-3.32, 4.99, 16.67], [-1.67, 5.04, 18.55], [0.03, 6.63, 19.54], [-1.66, 8.28, 7.19], [-3.31, 6.62, 8.1], [-3.32, 8.28, 10.04], [-1.66, 6.63, 11.01], [-3.32, 6.64, 12.89], [-1.66, 8.29, 13.83], [-1.66, 6.64, 15.72], [-3.29, 8.31, 16.69], [-1.66, 8.32, 18.69], [-3.21, 3.27, 19.67], [-4.97, 4.96, 7.19], [-3.31, 9.94, 8.1], [0.0, 1.65, 10.04], [-4.98, 3.31, 11.01], [-6.64, 3.32, 12.89], [-4.98, 4.98, 13.83], [-4.97, 3.32, 15.72], [0.02, 1.66, 16.66], [-4.94, 4.89, 18.56], [-3.46, 6.65, 19.57], [1.66, 4.96, 7.19], [0.01, 3.3, 8.1], [0.0, 4.97, 10.04], [-4.98, 6.63, 11.01], [0.0, 3.32, 12.89], [1.66, 4.98, 13.83], [-4.96, 6.65, 15.73], [-0.01, 4.98, 16.65], [1.68, 5.04, 18.51], [-0.01, 0.11, 19.6], [-1.66, 1.65, 7.19], [0.01, 6.62, 8.1], [0.0, 8.28, 10.04], [1.66, 6.63, 11.01], [0.0, 6.64, 12.89], [-1.66, 1.66, 13.83], [1.67, 6.64, 15.72], [-0.03, 8.29, 16.68], [-1.68, 1.63, 18.52], [-0.01, 3.3, 19.47], [-2.19, 1.39, 33.18], [-3.52, 7.0, 32.93], [-4.35, 5.38, 32.57], [-1.35, 3.21, 32.58], [1.94, 4.82, 32.22], [-3.92, 2.45, 32.15], [-0.3, 0.72, 32.18], [-1.91, 6.66, 32.21], [0.6, 6.95, 31.43], [0.39, 2.52, 31.16], [-2.9, 4.14, 31.2], [-1.1, 7.68, 30.77], [2.23, 6.06, 30.8], [-2.72, 8.61, 30.1], [-4.5, 5.2, 29.79], [-0.67, 0.97, 29.61], [-1.29, 6.27, 29.56], [1.33, 4.93, 29.49], [-3.46, 2.35, 29.59], [-1.11, 3.53, 29.03], [-3.84, 6.87, 28.31], [-5.23, 3.53, 28.47], [-1.91, 1.93, 28.34], [-0.32, 5.18, 28.37], [0.5, 6.87, 27.56], [-2.76, 8.53, 27.12], [-3.15, 2.83, 27.08], [0.88, 4.13, 27.13], [-1.76, 5.52, 27.07], [-0.5, 1.51, 27.05], [-4.41, 5.24, 26.58], [-1.23, 7.48, 25.83], [2.17, 6.23, 26.02], [0.54, 2.66, 25.83], [-2.82, 4.35, 25.81], [-1.18, 3.39, 25.03], [0.58, 6.87, 24.32], [-2.5, 5.99, 24.66], [0.09, 1.15, 24.47], [-3.68, 3.24, 24.36], [1.55, 3.99, 24.77], [-2.56, 8.56, 23.88], [-1.84, 2.01, 23.38], [0.26, 4.99, 23.29], [-3.71, 7.15, 23.38], [-5.25, 3.58, 23.16], [-4.62, 5.39, 22.87], [-1.41, 3.24, 20.87], [1.42, 3.26, 20.81], [-3.93, 3.12, 21.56], [-0.08, 0.24, 21.54], [-2.96, 7.4, 21.45], [0.27, 6.57, 21.4], [-2.66, 4.98, 21.97], [2.03, 5.16, 21.21]], "largest_force_eV_per_A": 0.064}, "notes_on_the_results": {"warnings": ["TaP has few states at its Fermi level, which its faces, strain or doping can therefore move, and it's calculated without spin–orbit coupling.", "The joined cell has rearranged, moving an atom of O in Bi₂Ru₂O₇ by 1.8 Å, and another search could end elsewhere.", "Alone, the slab of TaP has rearranged, moving an atom of Ta by 2.0 Å. Its bare levels are that slab's, and the work is measured against it.", "Alone, the slab of Bi₂Ru₂O₇ has rearranged, moving an atom of O by 2.1 Å. Its bare levels are that slab's, and the work is measured against it.", "In the joined cell, through much of the slab of Bi₂Ru₂O₇, some distances between neighbours have changed by about 0.4 Å beyond any strain, so it may no longer have the structure that is named.", "The new slab is one more start, and not a search of the face's reconstructions, and the second joined cell is one more placing. A lower joined cell would have a higher work, and could have another line-up and dipole. The comparison with measurements had each search's own bare slabs and joined cell, so it doesn't test a work that is found this way."]}, "run_times": ["structure search with the learned potential PET-MAD and D3 (105 atoms): 356 s on 16 vCPUs (AMD EPYC).", "r²SCAN+rVV10 relaxation of a slab in our DFT code, 3 runs (50 to 105 atoms): 67 to 138 s each on 16 vCPUs (AMD EPYC, Intel Xeon).", "r²SCAN+rVV10 single point of a slab in our DFT code (105 atoms): 253 s on 60 vCPUs (AMD EPYC).", "r²SCAN+rVV10 single point of a slab in our DFT code, 2 runs (50 to 55 atoms): 115 to 187 s each on 16 vCPUs (AMD EPYC, Intel Xeon).", "r²SCAN+rVV10 single point of a slab in our DFT code, 2 runs (105 atoms): 286 to 289 s each on 32 vCPUs (AMD EPYC).", "r²SCAN+rVV10 single point of a slab in our DFT code, 3 runs (50 to 55 atoms): 176 to 275 s each on 16 vCPUs (AMD EPYC, Intel Xeon).", "r²SCAN+rVV10 relaxation of a slab in our DFT code (50 atoms): 97 s on 8 vCPUs (AMD EPYC).", "search of a film's placings with the learned potential PET-MAD and D3 (105 atoms): 83 s on 16 vCPUs (AMD EPYC).", "r²SCAN+rVV10 relaxation of a slab in our DFT code (105 atoms): 445 s on 16 vCPUs (AMD EPYC)."]}